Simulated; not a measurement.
{"formula": "Zr3RuGa3Ge2", "space_group": "P-62m", "property": "Bader charges", "method": {"name": "r²SCAN, with Bader's analysis of the density", "program": "our DFT code", "known_error": "In our tests on over 100 crystals, our DFT code's and VASP's mean charges of an element differed by 0.01 e in the median, and by about 0.3 e at most, in perchlorates, where our DFT code's match a calculation with all the electrons."}, "notes": ["A Bader charge is not an oxidation state: in a salt it's usually smaller, and in an alloy it also counts how the atoms share the space.", "Our own script averages the atoms' charges, and gives any maximum of the density on a bond between two like atoms of a non-metal or metalloid to those atoms.", "Electrons between the atoms, as in an electride, count as an atom's unless the density has a maximum there."], "values": {"mean_charges_e": {"Zr": 1.44, "Ru": -1.27, "Ga": -0.05, "Ge": -1.46}, "mean_basin_volumes_Å3": {"Zr": 15.1, "Ru": 19.9, "Ga": 15.4, "Ge": 22.1}}, "structure": {"cell": {"a": 6.683, "c": 4.029}, "sites": [["Zr", "3f", 0.4122, 0, 0], ["Ru", "1a", 0, 0, 0], ["Ga", "3g", 0.762, 0, 0.5], ["Ge", "2d", "1/3", "2/3", 0.5]], "relaxed_in": "r²SCAN", "starting_structure": "a calculated one from the Alexandria database"}, "ground_state": {"method": "r²SCAN", "program": "our DFT code", "energy_above_hull_meV_per_atom": 86, "magnetic_order": "none"}, "run_times": {"this_property": ["Our DFT code, r²SCAN single point with Bader charges (9 atoms, 768 k-points, spin-polarised): 5.2 min on 4 vCPUs (Intel Xeon)."]}}